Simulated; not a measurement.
{"formula": "Mg10PtBi4", "space_group": "I4/m", "property": "relaxed structure and formation energy", "method": {"name": "r²SCAN+rVV10", "program": "dft"}, "notes": ["A learned potential took the relaxation's first steps, and DFT finished it. No distortion of lower symmetry was looked for, except any that an order of spins or orbitals brings, so the crystal may be unstable against one.", "The values with spin–orbit coupling rest on a further run, with no atom moved. All the others leave it out. In our tests on four compounds of Pb, formation energies lay 0.12 eV per atom below measured enthalpies on average without the coupling, and 0.03 below with it.", "The hull is built from a list of measured and predicted phases of these elements, in the same method. Most of those were relaxed by a learned potential and then loosely by DFT, which in a few left the potential's cell as it was.", "In our tests the cohesive energies of 22 transition metals missed by 0.4 eV per atom on average, and a compound carries its elements' errors in proportion.", "Without spin–orbit coupling, which lowers free atoms of Tl, Pb, Bi and Po, the cohesive energy is too high.", "A label such as Mg1 counts that element's sites, in the structure's order.", "The formation energy is relative to hcp Mg, fcc Pt and rhombohedral Bi.", "Our list of phases has no other structure of this formula, so none was compared.", "Its two gaps alone don't show whether spin–orbit coupling has inverted the bands.", "Without spin–orbit coupling, the gap in r²SCAN+rVV10 of a compound of Pb, Bi or Po can be far wider than the real one, as it is in PbTe and Bi₂Te₃.", "With spin–orbit coupling a gap in r²SCAN+rVV10 is usually too narrow, unless the bands are inverted, so it needn't be nearer the real one than the gap without."], "caution": "Some of these results are doubtful; see the notes after them.", "values": {"formation_energy_eV_per_atom": -0.371, "energy_above_hull_meV_per_atom": 0, "cohesive_energy_eV_per_atom": 2.67, "band_gap_eV": 0.54, "gap_is_direct": false, "least_direct_gap_eV": 0.59, "density_g_per_cm3": 5.33, "volume_Å3_per_atom": 26.46, "magnetic_order": "none", "formation_energy_with_spin_orbit_eV_per_atom": -0.348, "band_gap_with_spin_orbit_eV": 0.18, "least_direct_gap_with_spin_orbit_eV": 0.18, "dimensions_of_bonding": 3, "is_polar": false, "nearest_neighbours_Å": {"Mg–Pt": 2.62, "Mg–Bi": 2.94}, "neighbours": {"Mg1": "4 Bi at 2.94 Å and 6 Mg (2 at 3.42 and 4 at 3.61 Å)", "Mg2": "1 Pt at 2.62 Å, 4 Mg (1 at 3.02, 2 at 3.03 and 1 at 3.61 Å) and 3 Bi (1 at 3.08 and 2 at 3.09 Å)", "Pt": "8 Mg at 2.62 Å [cube]", "Bi": "8 Mg (2 at 2.94, 2 at 3.08 and 4 at 3.09 Å) [cube]"}, "lowest_mixture_of_other_formulas": [{"formula": "Mg3Bi2", "space_group": "P-3m1", "share_of_atoms": 0.667, "formation_energy_eV_per_atom": -0.31, "structure_is_from": "the Materials Project"}, {"formula": "Mg3Pt", "space_group": "P6_3cm", "share_of_atoms": 0.267, "formation_energy_eV_per_atom": -0.586, "structure_is_from": "the Materials Project"}, {"formula": "Mg", "share_of_atoms": 0.067}], "energy_above_that_mixture_meV_per_atom": -8}, "structure": {"cell": {"a": 10.773, "c": 6.84}, "sites": [["Mg", "4d", 0, 0.5, 0.25], ["Mg", "16i", 0.0894, 0.1776, 0.2209], ["Pt", "2a", 0, 0, 0], ["Bi", "8h", 0.1989, 0.4014, 0]], "relaxed_in": "r²SCAN+rVV10", "before_relaxation": {"source": "a calculated one from the Alexandria database", "space_group": "I4/m", "cell": {"a": 10.926, "c": 6.937}, "sites": [["Mg", "4d", 0, 0.5, 0.25], ["Mg", "16i", 0.0881, 0.178, 0.2203], ["Pt", "2a", 0, 0, 0], ["Bi", "8h", 0.1998, 0.4007, 0]]}}, "notes_on_the_results": {"notes": ["With a gap as narrow as this crystal's, r²SCAN+rVV10 can put the wrong valley lowest, as it does in Ge.", "The relaxed crystal is itself among the listed phases, one from Alexandria.", "No moments survive from a start with parallel spins.", "The band gap is indirect, from a point near k = (0.42, 0.08, 0.27) to Γ. The least direct gap lies at Γ. Here k is in the reciprocal axes of the conventional cell."], "on_the_method": {"known_error": "On compounds with a large volume per atom in our tests, it missed measured formation enthalpies by 0.06 eV per atom and volumes by 1.7% on average. Its competing phases and elements may have used any of our builds. Put on one zero, their energies agreed within 0.13 meV per atom in nine of ten, but about one magnetic run in fifty ended in another state."}}, "run_times": {"relaxation_and_ground_state": ["The learned potential PET-MAD, first guess at the structure, which DFT may not use (15 atoms): 11 s on 4 vCPUs (AMD EPYC).", "r²SCAN+rVV10 single point, 3 runs (15 atoms): from 13 s (32 k-points) to 19 s (32 k-points, spin-polarised) on 4 vCPUs (AMD EPYC), summing to 46 s.", "r²SCAN+rVV10 single point (15 atoms, 192 k-points): 8 s on 16 vCPUs (AMD EPYC).", "r²SCAN+rVV10 relaxation (15 atoms, 45 k-points, 5 steps): 9 s on 16 vCPUs (AMD EPYC).", "r²SCAN+rVV10 single point with band energies, 3 runs (15 atoms, 81 k-points): from 7 s (bands at 10 k-points) to 12 s (bands at 63 k-points) on 16 vCPUs (AMD EPYC), summing to 30 s.", "r²SCAN+rVV10+SOC single point with band energies, 2 runs (15 atoms, 32 k-points): 12 s (with a search for the band edges over many further k-points) and 13 s (bands at 6 k-points) on 16 vCPUs (AMD EPYC).", "Together these used 23 vCPU-minutes."]}}